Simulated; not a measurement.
{"formula": "PdGeIrO6", "space_group": "P-31c", "property": "Bader charges", "method": {"name": "r²SCAN, with Bader's analysis of the density", "program": "our DFT code", "known_error": "In our tests on over 100 crystals, our DFT code's and VASP's mean charges of an element differed by 0.01 e in the median, and by about 0.3 e at most, in perchlorates, where our DFT code's match a calculation with all the electrons."}, "notes": ["A Bader charge is not an oxidation state: in a salt it's usually smaller, and in an alloy it also counts how the atoms share the space.", "Our own script averages the atoms' charges, and gives any maximum of the density on a bond between two like atoms of a non-metal or metalloid to those atoms.", "Electrons between the atoms, as in an electride, count as an atom's unless the density has a maximum there.", "The values leave out spin–orbit coupling.", "The remaining notes are on the crystal's structure and ground state.", "Without a U, r²SCAN can turn an insulating oxide or halide with moments into a metal.", "The magnetic orders were compared without spin–orbit coupling, which is strong on Ir, and can change which is lowest.", "r²SCAN can give a metal moments that are too large, or that the real one lacks, and can choose the wrong order."], "caution": "The crystal's structure or ground state is in some doubt; see the notes after the results.", "values": {"mean_charges_e": {"Pd": 1.42, "Ge": 2.52, "Ir": 2.01, "O": -0.99}, "mean_basin_volumes_Å3": {"Pd": 12.3, "Ge": 6.0, "Ir": 11.2, "O": 10.6}}, "structure": {"cell": {"a": 4.998, "c": 8.612}, "sites": [["Pd", "2b", 0, 0, 0], ["Ge", "2c", "1/3", "2/3", 0.25], ["Ir", "2d", "2/3", "1/3", 0.25], ["O", "12i", 0.0095, 0.3587, 0.1296]], "relaxed_in": "r²SCAN", "starting_structure": "a calculated one from the Alexandria database"}, "ground_state": {"method": "r²SCAN", "program": "our DFT code", "energy_above_hull_meV_per_atom": 114, "magnetic_order": "ferromagnetic"}, "notes_on_the_results": {"notes": ["The remaining notes are on the crystal's structure and ground state.", "The Pd and Ir ions lie on a symmetry axis and, by a rough count from the net moment, may have their d level partly filled, and no run started from a Jahn–Teller distortion that alternates from ion to ion. So r²SCAN could have missed a gap that needs such a distortion, or an order of the orbitals or charges.", "Spin–orbit coupling takes the ground state's density of states at the Fermi level from 0.29 to 0.36 per eV per atom."]}, "run_times": {"this_property": ["Our DFT code, r²SCAN single point with Bader charges (18 atoms, 600 k-points, spin-polarised): 49 s on 16 vCPUs (Intel Xeon)."]}}